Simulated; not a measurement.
{"formula": "SrRu4Ge6", "space_group": "I-42m", "property": "Bader charges", "method": {"name": "r²SCAN, with Bader's analysis of the density", "program": "our DFT code", "known_error": "In our tests on over 100 crystals, our DFT code's and VASP's mean charges of an element differed by 0.01 e in the median, and by about 0.3 e at most, in perchlorates, where our DFT code's match a calculation with all the electrons."}, "notes": ["Sites are numbered by element in the order of the structure's list, and are given only where an element's atoms differ by 0.05 e or more.", "A Bader charge is not an oxidation state: in a salt it's usually smaller, and in an alloy it also counts how the atoms share the space.", "Our own script averages the atoms' charges, and gives any maximum of the density on a bond between two like atoms of a non-metal or metalloid to those atoms.", "Electrons between the atoms, as in an electride, count as an atom's unless the density has a maximum there."], "structure": {"cell": {"a": 6.565, "c": 9.111}, "sites": [["Sr", "2a", 0, 0, 0], ["Ru", "8i", 0.1656, 0.1656, 0.4101], ["Ge", "4c", 0, 0.5, 0], ["Ge", "8i", 0.1834, 0.1834, 0.6992]], "relaxed_in": "r²SCAN", "starting_structure": "a calculated one from the Open Quantum Materials Database"}, "values": {"mean_charges_e": {"Sr": 1.36, "Ru": -0.51, "Ge": 0.11}, "charges_of_unlike_sites_e": {"Ge1": 0.07, "Ge2": 0.14}, "mean_basin_volumes_Å3": {"Sr": 17.1, "Ru": 17.8, "Ge": 18.0}}, "ground_state": {"method": "r²SCAN", "program": "our DFT code", "energy_above_hull_meV_per_atom": 106, "magnetic_order": "none"}, "run_times": {"this_property": ["Our DFT code, r²SCAN single point with Bader charges (11 atoms, 8×8×8 k-mesh): 43 s on 4 vCPUs (Intel Xeon)."]}}